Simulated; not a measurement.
{"film": "amorphous In–Ga–Zn oxide (In:Ga:Zn = 3:1:2)", "defect": "an oxygen vacancy", "method": "Plane-wave PAW DFT in VASP 6.6.1, with the potentials In_d, Ga_d_GW, Zn, O and H, at 450 eV, in a periodic amorphous cell of about 72 metal atoms, made self-consistent at the one k-point (¼, ¼, ¼). Each run begins with a rough one in PBEsol, which in a charged cell gives a BRMIX warning, as it starts from neutral atoms. Every run is a single point at a structure that r²SCAN relaxed in our DFT code, in a cell that a learned potential had quenched. A defect's structure is a minimum from a search about one site. It needn't be the lowest there, nor its charge the stable one. The cell has one defect for about 100 O, and a uniform background cancels any charge. Its O are matched to the perfect film's by the least movement, which also names any vacant site, and a distance from the defect is from the nearest of that site and its H. r²SCAN and LAK are meta-GGAs, and HSE06 is a screened hybrid. A quadrupole coupling, as NMR sees it, is C_Q = eQV_zz/h, where V_zz is the largest principal value in size of the electric field gradient at the nucleus, with the atoms at rest and no spin. η is that tensor's asymmetry, from 0 to 1, and near 1 the sign of C_Q means little. Q is 2.85783 for ²H, −25.58 for ¹⁷O, 772 for ¹¹⁵In, 107 for ⁷¹Ga and 122 for ⁶⁷Zn, in mb (Pyykkö, Mol. Phys. 116, 1328, 2018), the last good to 8%. The cores are frozen, so their polarisation is left out. The atoms described are any H, any hydroxyl's O, the nearest metal to any H on metal and, where electrons are trapped, the nearby metal or pair of metals whose spheres gain most s electrons in r²SCAN. Beside an H, those must also match the metals that hold the electrons in our DFT code. If that leaves no O or no metal, the most changed one is added, which is that within 4 Å whose 1s level the defect moves most, up or down. In, Ga and Zn count as bonded to O within 2.65, 2.35 and 2.5 Å, and to H within 2.45, 2.2 and 2.25, and H to O within 1.3.", "film's_making": "The film is modelled by 7 cubic, periodic and stoichiometric cells of 168 atoms, with no surface and no hydrogen of their own. A learned potential cooled each from a melt, at 10 K/ps from 1,900 to 700 K, at no pressure. 1 more of this film's cells was dropped for beginning to crystallise. r²SCAN relaxed the cells to zero pressure, though a cube keeps a shear stress of about 1 GPa, and aged them: it put a vacancy (neutral, and +2) or a proton at each O, or a hydride beside each metal atom, relaxed, undid that and relaxed again, and kept any form that was over 0.04 eV lower with no O–O or metal–metal bond. A wider search can still find lower ones. A sputtered or ALD film isn't made so, and its structure may differ.", "known_errors": "Against PySCF's r²SCAN with all electrons in 11 small molecules, the gradients at In, Ga and Zn were on average 10 to 12% too small with the usual potentials, and 2 to 4% with semicore ones, which free the next s and p shells. With either they were about 4% too small at O, and 3% too large at H. In four cells of amorphous InGaZnO₄, semicore potentials raised In's by 10%, Ga's by 9% and Zn's by 4%. No value here is corrected for that. In five defects' cells with the usual potentials, a cutoff of 600 eV or four k-points moved an element's in r²SCAN by under 1% on average. No larger cell was tried, and no second code has repeated a film.", "lab_check": "Against seven measured couplings of Zn, Ga and O in crystalline oxides and hydroxides, r²SCAN's median miss was 20%, which misses our bar of 15%, LAK's 20% and HSE06's 18%. r²SCAN's were 20 to 26% too small at three Ga, 43% at the one Zn, and up to 17% too large at three O. With semicore potentials, which we tried afterwards, its median miss was 18%. We found none at In or H, or in a film.", "series": "Quadrupole couplings: oxygen vacancies in amorphous In–Ga–Zn oxide (In:Ga:Zn = 3:1:2)", "cell": {"name": "cell 1, site 154", "atoms_with_no_defect": "In36 Ga12 Zn24 O96", "side_Å": 12.97, "film's_density_g/cm³": 6.19}, "charge": "+2", "metals_about_the_vacant_site_in_the_perfect_film": "InGaZn2", "atoms_within_4_Å_of_the_defect_or_described_below,_by_their_numbers_in_this_cell,_xyz_in_Å": "the vacant site: 0.00 0.00 0.00; Zn 68: -1.57 1.55 -0.55; In 17: 1.35 -0.76 -2.15; Zn 52: -1.92 -1.50 1.11; O 76: -0.46 -2.70 0.86; O 74: -0.48 1.77 2.22; Ga 41: 1.32 1.49 2.10; O 89: 1.35 1.41 -2.15; O 96: 2.82 -0.29 -0.63; O 83: -2.58 -1.51 -0.80; O 161: 2.02 2.29 0.60; O 105: -1.69 1.22 -2.36; Ga 47: 2.71 1.56 -0.89; O 144: 1.92 -0.14 2.63; O 110: 1.18 -2.73 -1.37; O 112: -0.57 -1.45 -3.00; O 128: -0.84 3.31 -0.18; In 10: -1.02 -2.97 -1.43; O 160: -2.73 -0.18 2.30; Zn 54: 1.35 -3.35 0.46; In 5: 3.32 -1.09 1.32; O 109: -3.41 1.97 -0.05; In 4: -2.49 -0.52 -3.06", "about_this_form": ["The perfect film here is a lower form of the cell, to which the search for this defect led."], "nuclei": [{"nucleus": "¹⁷O of atom 96", "is": "the most changed O within 4 Å", "neighbours_(and_how_many_O_each_metal_has)": "Ga at 1.87 Å (4 O), In at 2.17 Å (5 O), In at 2.17 Å (5 O)", "from_the_defect_Å": 2.91, "in_the_perfect_film": "Ga at 1.84 Å (4 O), Zn at 1.96 Å (4 O), In at 2.16 Å (6 O)", "moved_from_there_Å": 0.48, "in_the_perfect_film_in_r²SCAN": {"C_Q_MHz": 4.46, "η": 0.14}, "C_Q_MHz": {"r²SCAN": 3.81, "LAK": 3.46, "HSE06": 4.08}, "η": {"r²SCAN": 0.37, "LAK": 0.37, "HSE06": 0.38}}, {"nucleus": "⁶⁷Zn of atom 68", "is": "the most changed metal within 4 Å", "neighbours": "O at 1.84, 1.93 and 1.96 Å; nearest metal In at 2.84 Å", "from_the_defect_Å": 2.28, "in_the_perfect_film": "O at 1.88, 1.98, 1.99 and 2.11 Å; nearest metal Zn at 2.96 Å", "moved_from_there_Å": 0.37, "in_the_perfect_film_in_r²SCAN": {"C_Q_MHz": 21.5, "η": 0.57}, "C_Q_MHz": {"r²SCAN": 38.6, "LAK": 39.2, "HSE06": 39.2}, "η": {"r²SCAN": 0.48, "LAK": 0.47, "HSE06": 0.52}}], "other_atoms_within_4_Å": {"columns": "the atom (and its neighbours), its distance from the defect in Å, C_Q in MHz in the perfect film in r²SCAN, the same here in r²SCAN, LAK and HSE06, and η here in r²SCAN", "rows": ["In 17 (5 O, was 6 O) 2.65 -168 223 218 236 0.27", "Zn 52 (4 O) 2.68 -15.5 -24.0 -24.3 -25.1 0.95", "O 76 (In2Zn2, was InZn2) 2.87 3.95 4.48 4.19 4.68 0.59", "O 74 (InGaZn) 2.88 5.27 3.55 3.27 3.75 0.81", "Ga 41 (4 O) 2.89 -9.1 19.0 19.2 19.8 0.26", "O 89 (InGa2) 2.91 4.74 4.89 4.56 5.11 0.67", "O 83 (In2GaZn) 3.10 3.34 3.56 3.37 3.70 0.71", "O 161 (InGa2) 3.11 5.93 5.27 4.95 5.46 0.65", "O 105 (In2Zn) 3.15 4.36 4.58 4.29 4.76 0.44", "Ga 47 (4 O) 3.25 7.3 11.6 11.7 12.2 0.65", "O 144 (In3Ga) 3.26 -3.19 3.51 3.25 3.64 0.61", "O 110 (In2Zn2) 3.28 -1.65 -2.27 -2.13 -2.33 0.53", "O 112 (In3Zn) 3.38 -2.21 2.90 2.77 3.02 0.71", "O 128 (InGaZn2) 3.42 -2.74 -2.61 -2.56 -2.65 0.40", "In 10 (6 O) 3.45 280 -222 -220 -231 0.87", "O 160 (In2Zn2) 3.58 1.55 -1.88 -1.75 -1.94 0.07", "Zn 54 (4 O) 3.64 -17.6 -18.5 -18.7 -19.5 0.49", "In 5 (5 O) 3.74 -295 242 239 252 0.57", "O 109 (InZn3) 3.94 1.91 2.08 1.89 2.19 0.38", "In 4 (6 O) 3.98 297 307 305 320 0.76"]}, "run_times": ["r²SCAN ground state, with core levels and field gradients, in VASP, 2 runs (167 to 168 atoms): 450 to 621 s each on 16 vCPUs (Intel Xeon).", "LAK ground state, with core levels and field gradients, in VASP (167 atoms): 905 s on 16 vCPUs (AMD EPYC).", "HSE06 ground state, with core levels and field gradients, in VASP (167 atoms): 3,667 s on 16 vCPUs (AMD EPYC)."]}